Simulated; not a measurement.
{"formula": "SmCo2Si2", "space_group": "I4/mmm", "property": "plasma frequency and Fermi velocity", "method": {"name": "r²SCAN", "program": "Our DFT code and BoltzTraP2 26.3.1", "known_error": "In our tests on 28 metals, its plasma frequencies missed the measured ones by 13% in the median and were mostly too high, most of all in the magnets Fe and FeSn, at 1.7 and 2.6 times the measured."}, "notes": ["BoltzTraP2 interpolated the bands from 625 irreducible k-points. The sums over the Fermi surface are at 300 K, without spin–orbit coupling. The plasma frequency is Drude's, unscreened. All electrons are taken to have one mean free path λ, which isn't calculated. Correlations that make electrons heavier are left out.", "The remaining notes are on the crystal's structure and ground state.", "Sm is calculated as trivalent, with its 4f electrons held in the core, so their moment and levels are left out. Its PAW file is pslibrary's, regenerated with an added f projector that was set by agreement with VASP."], "structure": {"cell": {"a": 3.886, "c": 9.865}, "sites": [["Sm", "2a", 0, 0, 0], ["Co", "4d", 0, 0.5, 0.25], ["Si", "4e", 0, 0, 0.3677]], "relaxed_in": "r²SCAN", "starting_structure": "a calculated one from the Materials Project"}, "values": {"plasma_frequency_eV": 4.07, "rms_fermi_velocity_1e5_m_per_s": 4.61, "resistivity_times_mean_free_path_1e-16_ohm_m2": 14.8, "lowest_plasma_frequency_eV": 3.42, "highest_plasma_frequency_eV": 5.12, "resistivity_times_mean_free_path_along_best_axis_1e-16_ohm_m2": 10.5, "resistivity_times_mean_free_path_along_worst_axis_1e-16_ohm_m2": 18.5}, "ground_state": {"method": "r²SCAN", "program": "our DFT code", "energy_above_hull_meV_per_atom": 0, "magnetic_order_without_4f_moments": "none"}, "notes_on_the_results": {"notes": ["The plasma frequency is 3.42 eV in the ab plane and 5.12 along c, with a root mean square of 4.07. On their own k-mesh, these sums have 0.44 states per eV and atom at the Fermi level.", "The resistivity times λ is 18.5 × 10⁻¹⁶ Ω m² in the ab plane and 10.5 along c, with a harmonic mean of 14.8."]}, "run_times": {"this_property": ["Our DFT code, r²SCAN single point with band energies, 4 runs (5 atoms, 576 k-points): from 9 s (bands at 100 k-points) to 13 s (bands at 320 k-points) on 4 vCPUs (AMD EPYC), summing to 46 s.", "Our DFT code, r²SCAN single point with band energies (5 atoms, 576 k-points, bands at 625 k-points): 7 s on 16 vCPUs (AMD EPYC).", "BoltzTraP2, band interpolation and Boltzmann transport, 3 runs (5 atoms, 6 bands): from 5 s (100 irreducible k-points) to 7 s (625 irreducible k-points) on 4 vCPUs (AMD EPYC), summing to 17 s.", "Together these used 6.1 vCPU-minutes."]}}